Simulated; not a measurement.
{"fragment": "COOH", "formula": "CHO2", "covered_by": "PF3*, 3 in the cell, or 2.9 a nm²", "face": "Ir(111)", "about": "Part of a network of reactions for the thermal atomic layer deposition of Ir on itself. The slab was cut from the crystal at rev-vdW-DF2's lattice (a = 3.859 Å), and is 11.1 Å thick, with its lowest 67% of atoms held. In rev-vdW-DF2's tests of this slab with Cl, CO and an adatom, a finer k-mesh than the energies' moved an energy of adsorption by up to 0.02 eV (1.0%), a wider cell (where the site was the same) by 0.05 eV (2.3%), and more held layers by 0.06 eV (2.9%), where the percentages are of those energies' mean size.", "method": "Plane-wave PAW DFT in our DFT code. rev-vdW-DF2 made the structures and vibrations, from starts that learned potentials proposed, and r²SCAN+rVV10, optB88-vdW and RPBE are single points on those structures. optB88-vdW is close kin to rev-vdW-DF2, so their agreement shows little. RPBE has no dispersion, so it binds large fragments too weakly, to the slab and to each other. A star marks what is adsorbed. Energies are electronic, with no zero-point energy unless they say so. PET-MAD ran with D3 dispersion. The slab is Ir96, with its lowest 64 atoms held, in a cell of 1.03 nm² by 27.5 Å, with a dipole correction. Its k-mesh is 2×2 shifted for structures and 3×3 shifted for energies, which are extrapolated from a Gaussian smearing of 0.2 eV. Each energy had a search for lower electronic states. rev-vdW-DF2's also tested for a magnet, and the other methods have spin only where it found one. In a bond or a structure the slab's atoms are marked (s) and the layer's (l), and z is from the slab's highest atom under the layer alone. Atoms count as bonded within 1.22 times the sum of their covalent radii plus 0.1 Å, and hollows of different stacking aren't told apart. Wavenumbers are with the slab held still, so by the reduced mass the stretch of a bond to one of its atoms is too low, by up to about half where that atom is much the lighter. The layer is held still too, so the stretch of a heavy atom's bond to one of its light atoms can be several times too low. The layer's copies are spectators, and whatever the equation names is added to them. Every structure has that same count, which stay whole on the slab but are arranged anew, and its energy is taken against the layer alone, as its own search arranged it, which needn't be the lowest way. What is added can squeeze the spectators into the rest of a small cell, which can cost more than on a wide face at this coverage. Only a metal atom that is added, bare or in a complex, may bond to spectators, and not if one of its ligands is their like. Any other bond to one counts as another species, and so as another step. Whether such a layer would form, or last at a process's temperature, isn't tested here.", "the_layer_alone_in_rev-vdW-DF2": {"copies_by_their_bonds": {"P to 1 Ir": 3}}, "known_errors": ["Against 9 binding energies of H, O and small molecules on Ru, Rh and Ir, derived from measurements, the mean absolute error was 0.33 eV (29% of the mean size) in rev-vdW-DF2, 0.49 (43%) in r²SCAN+rVV10, 0.33 (29%) in optB88-vdW and 0.29 (25%) in RPBE. In rev-vdW-DF2, all of them were too strong. RPBE's error is mostly that of NH₃ and two alkanes, which it binds too weakly or not at all. In rev-vdW-DF2, 7 differences between them of over 0.2 eV (0.61 on average) were 25% off, and 100% had the right sign. So rev-vdW-DF2 missed our pass mark (0.2 eV and 25%, with differences under 50% off and 85% right in sign). Trends between faces are barely tested. No measured case had a halogen, a precursor or a large ligand, or was on Mo or a compound.", "That check is of clean faces. Among spectators only two values were checked, water's binding among O on Ru and CO's barrier to burning among O on Rh (with 0.44 of a layer, against the measured 0.5), and the mean absolute error was 0.18 eV (20% of the mean size) in rev-vdW-DF2, 0.33 (37%) in r²SCAN+rVV10, 0.18 (21%) in optB88-vdW and 0.27 (30%) in RPBE. These are too few for a pass.", "A lower arrangement may exist. A fragment that is no step's reactant has seldom had such a start.", "Of 161 random states and tops on covered faces, a search twice as long from another seed found one lower by over 0.1 eV for 29 (18%), by 1.12 eV at most, and only a higher one for 25. It found one for 1 of the 2 that had none.", "In 14 random cases with no spin in the narrower cells, VASP's r²SCAN+rVV10 gave the saddles' heights over their two ends within 0.008 eV of this program's on average (1.0% of their mean size), and 0.04 eV at worst."], "search": "The learned potential PET-MAD relaxed 72 starts, and then 32 changes to the lowest. Some were set aside, as it broke up (2 starts). Another learned potential relaxed the lowest again. DFT relaxed 5 of the proposed structures.", "reaction": "2 H2O(g) + CH4(g) → COOH* + 3.5 H2(g)", "its_energy_eV": {"covered": {"rev-vdW-DF2": 0.96, "r²SCAN+rVV10": 1.01, "optB88-vdW": 0.86, "RPBE": 1.87, "range": "1.01 eV, 86% of their mean size (0.15 eV without RPBE)", "signs": "agree"}, "clean": {"rev-vdW-DF2": 1.02, "r²SCAN+rVV10": 1.05, "optB88-vdW": 0.98, "RPBE": 1.9}}, "rise_from_the_clean_face_eV": {"rev-vdW-DF2": -0.06, "r²SCAN+rVV10": -0.04, "optB88-vdW": -0.12, "RPBE": -0.02, "range": "0.10 eV, of values near zero (0.08 eV without RPBE)", "signs": "too near zero to tell"}, "in_rev-vdW-DF2": {"bonded": "O to 1 Ir; C to 1 Ir", "bonded_on_the_clean_face": "O to 1 Ir; C to 1 Ir", "bonds_to_the_slab_Å": {"O1–Ir(s)": [2.18], "C2–Ir(s)": [1.99]}, "own_bonds_Å": {"O1–C2": 1.27, "C2–O3": 1.33, "O3–H4": 0.98}, "bader_charge_e": -0.24, "bader_charges_e": {"O1": -1.05, "C2": 1.29, "O3": -1.07, "H4": 0.59}, "work_function_eV": {"the_layer_alone": 5.55, "with_it": 5.51}, "wavenumbers_cm-1": "64 154 163 297 378 525 595 706 1134 1242 1431 3565", "to_the_nearest_spectators_Å": ["O1–P(l) 3.47", "O1–F(l) 3.69", "O1–F(l) 3.72"], "structure_Å": "O1 0.00 0.00 1.89; C2 -1.26 0.00 1.75; O3 -1.96 0.01 2.88; H4 -2.91 0.00 2.64; Ir(s) 0.67 -0.01 -0.18; Ir(s) -2.03 -0.01 -0.08; P(l) 3.46 0.00 2.15; F(l) -0.06 -3.55 2.90; F(l) -0.07 3.58 2.92"}, "run_times": ["a search for a fragment's layers with the learned potential PET-MAD (128 atoms): 2,328 s on 16 vCPUs (AMD EPYC).", "anneals by molecular dynamics, and relaxations with a learned potential, and not DFT (108 atoms): 124 s on one shared H100.", "relaxations with a learned potential, and not DFT, 2 runs (108 to 112 atoms): 2 to 3 s each on one shared H100.", "rev-vdW-DF2 relaxation of a slab in our DFT code, 10 runs (108 to 112 atoms): 72 to 331 s each on 16 vCPUs (AMD EPYC, Intel Xeon).", "rev-vdW-DF2 single point on a slab in our DFT code, with a search for lower electronic states, 3 runs (108 to 112 atoms): 36 to 634 s each on 16 vCPUs (AMD EPYC).", "a search for a fragment's poses with the learned potential PET-MAD (100 atoms): 265 s on 16 vCPUs (AMD EPYC).", "a search for a fragment's poses among spectators with the learned potential PET-MAD (112 atoms): 1,160 s on 16 vCPUs (Intel Xeon).", "r²SCAN+rVV10 single point on a slab in our DFT code, with a search for lower electronic states, 2 runs (108 to 112 atoms): 253 to 372 s each on 16 vCPUs (AMD EPYC).", "optB88-vdW single point on a slab in our DFT code, with a search for lower electronic states, 2 runs (108 to 112 atoms): 64 to 124 s each on 16 vCPUs (AMD EPYC).", "RPBE single point on a slab in our DFT code, with a search for lower electronic states, 2 runs (108 to 112 atoms): 71 to 79 s each on 16 vCPUs (AMD EPYC, Intel Xeon).", "rev-vdW-DF2 force constants of an adsorbate by finite differences in our DFT code (112 atoms): 856 s on 16 vCPUs (Intel Xeon)."]}